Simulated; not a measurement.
{"formula": "Mn5Pd4Au", "space_group": "P4/mmm", "property": "orbital make-up of the electronic states", "method": {"name": "r²SCAN, with Löwdin's projections of the states", "program": "our DFT code", "known_error": "In our tests on 61 crystals, our DFT code and VASP agreed within 0.05 eV on a centre and 1 point on a share nine times in ten, but another choice of orbitals often changes a share by 10 to 60% of itself, and typically moves a centre by 0.1 eV, or by 0.3 for an early metal's d and 0.7 for a metal's p."}, "notes": ["Our DFT code projects the states on free atoms' orbitals, made orthogonal by Löwdin's method, and our own script averages over energy, so counts and shares are approximate.", "A shell's centre is the mean energy of the middle 80% of its filled states, over all its element's atoms, and its marks are the means around their 10% and 90% points. Its count includes its share of the bonds, so a formally empty shell has one too.", "Energies are from the Fermi level, and states are counted down to −12 eV. A shell may have gaps between its marks, so its centre is a mean and needn't be a level. Weight in a distant band can pull a mark far out, and the centre too.", "Densities of states are of both spins, and are converged to about 5%, except beside narrow peaks and in dips. Those at the Fermi level are averaged over about 0.1 eV, so beside a steep edge they take in its tail.", "These states are calculated without spin–orbit coupling, which would split Au 5d.", "The remaining notes are on the crystal's structure and ground state.", "r²SCAN can give a metal moments that are too large, or that the real one lacks, and can choose the wrong order.", "r²SCAN's large moments on Mn made several metals' volumes over 5% too large in our tests."], "caution": "Some of these results are doubtful; see the notes after them.", "values": {"filled_shells": {"Mn 3d": {"electrons_per_atom": 5.4, "centre_eV": -3.83, "lower_mark_eV": -5.5, "upper_mark_eV": -2.1}, "Pd 4d": {"electrons_per_atom": 9.4, "centre_eV": -3.77, "lower_mark_eV": -5.5, "upper_mark_eV": -2.1}, "Au 5d": {"electrons_per_atom": 9.7, "centre_eV": -5.27, "lower_mark_eV": -6.7, "upper_mark_eV": -3.2}}, "states_at_the_fermi_level_per_eV_per_atom": 0.19, "mean_states_per_eV_per_atom_in_ranges_from_the_fermi_level": {"−1.5 to 0 eV": 0.27, "−0.3 to 0 eV": 0.18, "0 to 0.3 eV": 0.21, "0 to 1.5 eV": 1.03}, "shares_at_the_fermi_level_percent": {"Mn 3d": 30, "Pd 4d": 10, "Au 5d": 6, "the rest": 55}, "states_at_the_fermi_level_per_eV_per_atom_of_its_element": {"Mn 3d": 0.12, "Pd 4d": 0.047, "Au 5d": 0.11}}, "structure": {"cell": {"a": 2.865, "c": 18.323}, "sites": [["Mn", "1a", 0, 0, 0], ["Mn", "2g", 0, 0, 0.1961], ["Mn", "2g", 0, 0, 0.3927], ["Pd", "2h", 0.5, 0.5, 0.0981], ["Pd", "2h", 0.5, 0.5, 0.2943], ["Au", "1d", 0.5, 0.5, 0.5]], "relaxed_in": "r²SCAN", "starting_structure": "a calculated one from the Alexandria database"}, "ground_state": {"method": "r²SCAN", "program": "our DFT code", "energy_above_hull_meV_per_atom": 13, "magnetic_order": "antiferromagnetic"}, "notes_on_the_results": {"notes": ["Within 1.5 eV of the Fermi level the density of states, per eV and atom and averaged over about 0.1 eV, is highest (1.84) at +1.15 eV. Within 1.5 eV of the Fermi level it is lowest (0.17) at −0.45 eV.", "The rest of the states lies in shells that aren't named, such as most elements' outer s, or in no orbital, as between the atoms. At the Fermi level it is so large that the named shells are a poor description. Most metals' empty p shells aren't projected on, so their neighbours' counts and shares take in part of that weight.", "The remaining notes are on the crystal's structure and ground state.", "The crystal's relaxation moved far from the starting structure."]}, "run_times": {"this_property": ["Our DFT code, r²SCAN single point with density of states (20 atoms, 9×9×9 k-mesh, 16×16×16 k-mesh for the density of states, spin-polarised): 2.9 min on 16 vCPUs (AMD EPYC)."]}}